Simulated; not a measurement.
{"formula": "Ca3Ag8", "space_group": "Im-3m", "property": "dilute substitutional solute", "of": {"solute": "Al"}, "method": {"name": "r²SCAN supercell, relaxed in a fixed cell and corrected for its strain", "program": "dft", "known_error": "In pure non-magnetic metals, plain r²SCAN missed 22 measured heats of solution by 0.13 eV on average and up to 0.5, 32 changes of volume by 0.6 Å³ and up to 3.8, with transition metals' the worst, and 18 bindings with a vacancy by 0.07 eV and up to 0.2, and all three heats at saturation were 0.3 to 0.7 eV too high; no compound was checked."}, "notes": ["One atom of Al took the place of one of Ag or Ca in a supercell of 66 atoms that repeats every 9.9 Å, and the atoms were relaxed in the fixed cell. Each of three unlike sites was calculated.", "An element's sites are numbered in the order in which the structure lists them."], "structure": {"cell": {"a": 9.919}, "sites": [["Ca", "12e", 0.2825, 0, 0], ["Ag", "8c", 0.25, 0.25, 0.25], ["Ag", "24h", 0, 0.3393, 0.3393]], "relaxed_in": "r²SCAN", "starting_structure": "a calculated one from the Materials Project"}, "values": {"replaces": "Ag", "site": ["Ag", "8c", 0.25, 0.25, 0.25], "heat_of_solution_from_its_element_eV": -0.37, "chemical_potential_of_the_replaced_atom_for_that_heat_from_its_element_eV": -0.1, "heat_of_solution_at_saturation_eV": -0.01, "change_of_volume_Å3_per_solute_atom": -2.5}, "ground_state": {"method": "r²SCAN", "program": "dft", "energy_above_hull_meV_per_atom": 38, "magnetic_order": "none"}, "notes_on_the_results": {"notes": ["Its heat of solution on Ag1 is −0.37 eV, counted from fcc Al (space group Fm-3m), so dissolving it gives off heat. By these energies the host lies above a mixture of other phases, and so can't grow in equilibrium. The conditions that those would set stand in for its growth, with a chemical potential, counted from the element at 0 K, of −0.10 eV for Ag. The heat would be −0.18 eV on Ag2 and 0.75 eV on Ca. At saturation the heat on Ag1 is −0.01 eV, with chemical potentials, counted from the elements at 0 K, of −0.36 eV for Al and −0.10 eV for Ag, in equilibrium with solid CaAg₂ from the Materials Project, solid Ca₂Ag₇ from the Materials Project and solid Ca₂Ag₆Al₃ (structure by analogy). That heat depends on how stable solid Ca₂Ag₆Al₃ really is, for which only a predicted structure was used. With little or no cost even then, it may dissolve far beyond the dilute limit, or form a compound that isn't listed. The host lies 38 meV per atom above its competing phases of other formulas, and is taken as level with them for the chemical potentials, which is a convention: setting them by the host and some of those phases could move a heat by many times that much.", "With the Al on Ag1, relaxing moves the nearest atoms: 6 Ag by 0.07 Å inwards. The Al stays on the site, and as nearest neighbours has 6 Ag at 2.70 Å. By the cell's stress and the host's bulk modulus, each atom of Al would shrink the crystal by 2.5 Å³, or 11% of a mean atom's volume. This state has no moments, and no run started with one on the solute.", "On Ag2 the Al would change the volume by −3.9 Å³, and has 8 Ag at 2.67 to 3.09 Å and 2 Ca at 3.23 Å. On Ca it would change the volume by −15.4 Å³, and has 12 Ag at 2.89 to 3.65 Å.", "No site between the atoms was calculated. Each cell was relaxed again after the Al had been pushed 0.3 Å off its place, so that no symmetry could hold it. That gained no more than 0.02 eV. A lower form may still have been missed. Zero-point motion and the entropy of vibrations are left out."]}, "run_times": {"this_property": ["Choice of a supercell: 2 s on 16 vCPUs (AMD EPYC).", "r²SCAN single point (22 atoms, 300 k-points): 1.8 min on 4 vCPUs (Intel Xeon Platinum 8488C).", "r²SCAN single point, 8 runs: from 31 s (22 atoms, 300 k-points) to 2.7 min (66 atoms, 100 k-points) on 16 vCPUs, summing to 13 min.", "r²SCAN relaxation in a fixed cell, 9 runs (66 atoms, 16 k-points): from 38 s (4 steps) to 3.5 min (7 steps) on 16 vCPUs, summing to 13 min.", "Together these used 7.0 vCPU-hours.", "Its runs, timed or not, include those on the perfect crystal, but not any shared ones behind its elements' energies and its competing phases."]}}